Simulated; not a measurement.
{"formula": "SrYAl3O7", "space_group": "Cmm2", "property": "Seebeck coefficient against doping and temperature", "of": {"carriers": "electrons"}, "method": {"name": "Boltzmann equation at a constant relaxation time, on HSE06's bands with spin–orbit coupling, as our own script fitted them to its levels and r²SCAN's", "program": "The DFT code and BoltzTraP2 26.3.1", "known_error": "In our only tests with gaps over 1 eV in r²SCAN, on three oxides and TiCoSb, whose gaps reach 2.2 eV, it fell short of all 14 measured coefficients, typically by a third."}, "notes": ["BoltzTraP2 interpolated the bands from 101 k-points that symmetry leaves distinct, and misses further points near the edges by about 2 meV.", "Each mass is that of one parabolic band with as many electrons and the same conductivity or Seebeck coefficient.", "The values without an axis are for grains of all orientations side by side.", "While one sign of carrier conducts, the coefficient depends on how the relaxation time changes with energy, and not on its length. The second set of values has scattering in proportion to the density of states, which in doped crystals missed measurements by more, nearly always falling short, and sometimes had the wrong sign.", "The highest power factor is sought among the dopings of 10¹⁷ to 10²¹ per cm³ that give the coefficient the carriers' own sign, and leave the Fermi level within 0.5 eV of the gap.", "Doping only moves the Fermi level in the static crystal's bands, which is crude at 10²¹ per cm³. Phonon drag and polarons are left out, and whether the crystal can be so doped or so heated isn't calculated.", "The remaining notes are on the crystal's structure and ground state.", "The gap in r²SCAN is typically 20 to 30% too narrow, by our tests."], "caution": "Some of these results are doubtful; see the notes after them.", "values": {"net_doping_per_cm3": [1e+18, 1e+19, 1e+20, 1e+21], "seebeck_coefficient_microvolt_per_K": {"300 K": [-393, -203, -63, null], "600 K": [-483, -288, -116, null], "900 K": [-536, -340, -158, null]}, "seebeck_coefficient_with_scattering_by_density_of_states_microvolt_per_K": {"300 K": [-343, -160, -39, null], "600 K": [-433, -240, -78, null], "900 K": [-484, -289, -112, null]}, "seebeck_coefficient_by_axis_microvolt_per_K": {"a": {"300 K": [-393, -203, -63, null], "600 K": [-483, -288, -117, null], "900 K": [-537, -341, -159, null]}, "b": {"300 K": [-393, -203, -63, null], "600 K": [-482, -287, -116, null], "900 K": [-536, -339, -156, null]}, "c": {"300 K": [-392, -203, -63, null], "600 K": [-483, -288, -117, null], "900 K": [-537, -340, -158, null]}}, "conductivity_over_relaxation_time_1e18_per_ohm_m_s": {"300 K": [0.061, 0.6, 5.7, null], "600 K": [0.058, 0.58, 5.5, null], "900 K": [0.056, 0.56, 5.4, null]}, "conductivity_over_relaxation_time_by_axis_1e18_per_ohm_m_s": {"a": {"300 K": [0.061, 0.61, 5.8, null], "600 K": [0.059, 0.59, 5.7, null], "900 K": [0.057, 0.57, 5.5, null]}, "b": {"300 K": [0.063, 0.63, 5.9, null], "600 K": [0.061, 0.61, 5.8, null], "900 K": [0.059, 0.58, 5.6, null]}, "c": {"300 K": [0.057, 0.56, 5.3, null], "600 K": [0.055, 0.54, 5.2, null], "900 K": [0.053, 0.53, 5.1, null]}}, "fermi_level_above_the_conduction_band_bottom_eV": {"300 K": [-0.05, 0.02, 0.16, null], "600 K": [-0.16, -0.03, 0.15, null], "900 K": [-0.29, -0.11, 0.12, null]}, "conductivity_mass_in_electron_masses": {"300 K": [0.47, 0.47, 0.5, null], "600 K": [0.48, 0.48, 0.51, null], "900 K": [0.5, 0.5, 0.52, null]}, "seebeck_mass_in_electron_masses": {"300 K": [0.46, 0.46, 0.46, null], "600 K": [0.46, 0.46, 0.47, null], "900 K": [0.47, 0.47, 0.47, null]}, "highest_power_factor_over_relaxation_time_1e10_W_per_m_K2_s": {"300 K": 2.8, "600 K": 7.6, "900 K": 14}, "doping_at_that_power_factor_per_cm3": {"300 K": 3e+19, "600 K": 7e+19, "900 K": 1e+20}, "seebeck_coefficient_at_that_power_factor_microvolt_per_K": {"300 K": -131, "600 K": -136, "900 K": -137}, "gap_of_these_bands_eV": 5.96}, "structure": {"cell": {"a": 10.906, "b": 11.109, "c": 5.118}, "sites": [["Sr", "4e", 0, 0.1611, 0], ["Y", "4d", 0.3405, 0, 0.0268], ["Al", "4c", 0.25, 0.25, 0.4998], ["Al", "4d", 0.1498, 0, 0.47], ["Al", "4e", 0, 0.3601, 0.5496], ["O", "2a", 0, 0, 0.3583], ["O", "2b", 0, 0.5, 0.7127], ["O", "4d", 0.1628, 0, 0.8054], ["O", "4e", 0, 0.3746, 0.2106], ["O", "8f", 0.1257, 0.2897, 0.6952], ["O", "8f", 0.2203, 0.122, 0.3034]], "relaxed_in": "r²SCAN", "starting_structure": "a calculated one from the Materials Project"}, "ground_state": {"method": "r²SCAN", "program": "dft", "energy_above_hull_meV_per_atom": 18, "magnetic_order": "none"}, "notes_on_the_results": {"notes": ["The bands are r²SCAN's, corrected by a fit to HSE06's own levels at 38 k-points. Near the edges the fit misses a point that is left out of it by about 2 meV, on average.", "The bands have a gap of 5.96 eV, against a gap of 4.96 eV in r²SCAN with spin–orbit coupling.", "Within 0.3 eV of their bottom, the conduction bands have minima at Γ (one valley).", "A null Seebeck coefficient at one doping is where the Fermi level would lie over 0.5 eV beyond the gap, which wasn't calculated."]}, "run_times": {"this_property": ["r²SCAN+SOC single point with band energies, 4 runs (24 atoms, 32 k-points): from 10 s (bands at 8 k-points) to 36 s (bands at 27 k-points) on 16 vCPUs, summing to 1.7 min.", "Gaussian-process model of a hybrid's correction to the bands, 3 runs: 1 to 2 s each on 4 vCPUs (Intel Xeon), summing to 5 s.", "HSE06+SOC single point with band energies, 3 runs (24 atoms, 16 k-points, light settings): from 5.5 min (bands at 12 k-points) to 7.8 min (bands at 9 k-points) on 16 vCPUs (Intel Xeon), summing to 19 min.", "BoltzTraP2, band interpolation and Boltzmann transport (24 atoms, 34 bands, 101 irreducible k-points): 7 s on 4 vCPUs (Intel Xeon).", "BoltzTraP2, band interpolation and search for valleys (24 atoms, 34 bands, 101 irreducible k-points): 2 s on 4 vCPUs (Intel Xeon).", "Together these used 5.6 vCPU-hours."]}}